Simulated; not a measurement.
{"formula": "ScV(PO4)2", "space_group": "C2/m", "property": "phonon spectrum", "method": {"name": "harmonic phonons by finite displacements in r²SCAN+U", "program": "The DFT code for the forces and phonopy 4.13 for the interpolation, with our own scripts for the force constants and sums", "known_error": "In our tests of r²SCAN on magnetic insulators, mostly with a U, the highest optical frequency at Γ, without any longitudinal shift, was typically 1% from the measured one and at worst 35% (17 crystals), and the entropy, which lacks the spins' part, up to 22% too low (4)."}, "notes": ["The force constants are from frozen waves at 8 distinct wavevectors, on a superlattice that is at least 9 Å across.", "Its magnetic state has less symmetry than its space group, as has any distortion that comes with it, which can split modes, and where it makes two kinds of one named point, the softer is listed.", "The LO–TO splitting is from Born charges and ε∞ found by perturbation theory with PBEsol+U, on the crystal as relaxed in PBEsol+U, with a U of 2.4 eV on V, so the longitudinal modes and the highest frequency are less sure than the rest.", "The optical frequencies at Γ are without the shift of the longitudinal modes.", "On a superlattice under 10 Å across the displacements may be off by 5% or more, since it has few of the long waves on which they rest.", "The sums over the modes are given whether or not the crystal survives to each temperature, and leave out anharmonicity, thermal expansion and the spins' part.", "An instability between the calculated wavevectors could be missed, as could a weak one to a uniform strain.", "The Debye temperature is that of a Debye spectrum with the same mean frequency, and can lie far from the usual one, which rests on the sound waves.", "The dispersion's lines are in the reciprocal axes of the conventional cell, and run from Γ up to the wave that doubles the primitive cell. A point with * is interpolated, which is least sure for the lowest branches, and can make a real mode imaginary. At ζ = 0 the longitudinal modes have their shift for that direction. On a superlattice under 10 Å across, a low mode with * can be off by half or more, as one was in our test of HfVGe. The moments make some equivalent directions unlike. Each line is only one of those, and its indices don't say which.", "Wavevectors q are in the reciprocal axes of the conventional cell.", "The remaining notes are on the crystal's structure and ground state.", "In our tests on oxides, the gap in r²SCAN with a U missed measured ones by 0.5 eV on average, and was about as often too wide as too narrow.", "r²SCAN+U can choose the wrong magnetic order, or give one to a crystal that really has none."], "values": {"has_imaginary_modes": false, "highest_frequency_cm-1": 1178, "optical_frequencies_at_gamma_cm-1": [147, 180, 192, 194, 216, 235, 242, 265, 279, 302, 319, 332, 379, 410, 419, 452, 457, 476, 480, 544, 546, 550, 557, 648, 670, 899, 916, 936, 952, 1036, 1046, 1073, 1158], "highest_longitudinal_frequency_at_gamma_cm-1": 1178, "frequencies_at_zone_boundary_cm-1": {"q = (1, 0, 1/2)": [81, 121, 153, 190, 191, 200, 212, 234, 241, 246, 265, 276, 293, 301, 312, 314, 364, 369, 424, 481, 488, 517, 548, 558, 559, 561, 668, 687, 886, 929, 968, 968, 1047, 1094, 1131, 1132], "q = (1, 0, 0)": [89, 100, 164, 178, 179, 202, 202, 207, 234, 251, 274, 280, 299, 316, 322, 331, 332, 382, 414, 475, 501, 516, 520, 568, 570, 578, 674, 677, 894, 923, 968, 971, 1031, 1099, 1123, 1158], "q = (0, 0, 1/2)": [101, 119, 123, 129, 142, 148, 148, 209, 246, 272, 291, 291, 299, 327, 333, 340, 447, 456, 460, 465, 472, 499, 541, 544, 553, 554, 672, 680, 892, 923, 943, 944, 1042, 1044, 1164, 1166], "q = (1/2, 1/2, 0)": [106, 124, 139, 156, 186, 212, 224, 229, 254, 264, 275, 290, 302, 312, 319, 336, 365, 384, 466, 470, 482, 512, 533, 551, 556, 588, 634, 685, 924, 933, 947, 1001, 1038, 1087, 1131, 1136], "q = (1/2, 1/2, 1/2)": [123, 138, 146, 165, 193, 212, 216, 237, 251, 266, 284, 285, 295, 306, 316, 323, 350, 389, 463, 475, 489, 502, 544, 548, 553, 564, 666, 674, 924, 932, 977, 983, 1029, 1051, 1140, 1144]}, "dispersion_cm-1": {"(ζ, 0, 0)": {"ζ = 0": [0, 0, 0, 147, 180, 192, 193, 216, 241, 242, 265, 279, 302, 319, 355, 390, 410, 421, 452, 457, 476, 536, 546, 550, 557, 586, 649, 670, 899, 916, 952, 956, 1046, 1068, 1158, 1174], "ζ = 1/2*": [59, 88, 121, 159, 175, 186, 201, 217, 227, 242, 274, 275, 299, 320, 334, 350, 369, 405, 433, 476, 491, 528, 532, 557, 573, 578, 644, 690, 894, 921, 958, 969, 1032, 1083, 1142, 1170], "ζ = 1": [89, 100, 164, 178, 179, 202, 202, 207, 234, 251, 274, 280, 299, 316, 322, 331, 332, 382, 414, 475, 501, 516, 520, 568, 570, 578, 674, 677, 894, 923, 968, 971, 1031, 1099, 1123, 1158]}, "(0, ζ, 0)": {"ζ = 0": [0, 0, 0, 171, 180, 192, 194, 216, 235, 242, 265, 279, 302, 332, 379, 410, 416, 419, 452, 457, 476, 480, 544, 546, 555, 557, 648, 670, 899, 936, 952, 1036, 1046, 1073, 1087, 1158], "ζ = 1/2*": [131, 139, 156, 175, 190, 198, 206, 238, 258, 265, 284, 299, 299, 307, 321, 322, 369, 370, 450, 470, 492, 513, 526, 541, 561, 590, 653, 667, 922, 940, 948, 1022, 1036, 1083, 1112, 1138], "ζ = 1": [89, 100, 164, 178, 179, 202, 202, 207, 234, 251, 274, 280, 299, 316, 322, 331, 332, 382, 414, 475, 501, 516, 520, 568, 570, 578, 674, 677, 894, 923, 968, 971, 1031, 1099, 1123, 1158]}, "(0, 0, ζ)": {"ζ = 0": [0, 0, 0, 147, 180, 193, 194, 216, 242, 258, 265, 279, 302, 319, 332, 410, 410, 452, 457, 465, 476, 501, 545, 546, 550, 557, 670, 676, 899, 916, 936, 952, 1040, 1046, 1158, 1162], "ζ = 1/4*": [57, 64, 84, 141, 173, 173, 173, 216, 233, 259, 291, 296, 298, 321, 324, 369, 439, 454, 461, 465, 471, 500, 542, 545, 551, 556, 671, 678, 895, 920, 938, 949, 1041, 1045, 1161, 1164], "ζ = 1/2": [101, 119, 123, 129, 142, 148, 148, 209, 246, 272, 291, 291, 299, 327, 333, 340, 447, 456, 460, 465, 472, 499, 541, 544, 553, 554, 672, 680, 892, 923, 943, 944, 1042, 1044, 1164, 1166]}}, "density_of_states": {"bin_width_cm-1": 100, "percent_of_modes": [2, 15, 18, 14, 10, 13, 6, 0, 1, 10, 6, 6]}, "mean_frequency_cm-1": 502, "mean_frequency_by_element_cm-1": {"Sc": 260, "V": 292, "P": 641, "O": 524}, "debye_temperature_of_the_mean_frequency_K": 963, "widest_gap_cm-1": 192, "branch_groups": [{"branches": 26, "range_cm-1": [0, 598], "kinetic_energy_percent": {"O": 65, "P": 12, "Sc": 11, "V": 11}}, {"branches": 2, "range_cm-1": [634, 694], "kinetic_energy_percent": {"O": 75, "P": 19}}, {"branches": 8, "range_cm-1": [886, 1178], "kinetic_energy_percent": {"O": 69, "P": 30}}], "zero_point_energy_meV_per_atom": 93.4, "vibrational_free_energy_meV_per_atom": {"50 K": 93, "100 K": 93, "200 K": 87, "298 K": 75, "600 K": 8, "1000 K": -131}, "vibrational_entropy_J_per_K_mol_atoms": {"50 K": 0.5, "100 K": 2.7, "200 K": 8.6, "298 K": 14.2, "600 K": 27.5, "1000 K": 39.1}, "isochoric_heat_capacity_J_per_K_mol_atoms": {"50 K": 1.4, "100 K": 5.4, "200 K": 12.0, "298 K": 16.0, "600 K": 21.5, "1000 K": 23.5}, "isochoric_specific_heat_at_298_K_J_per_g_K": 0.672, "mean_on_site_force_constant_N_per_m": {"Sc": 229, "V": 320, "P": 988, "O": 348}, "rms_displacement_along_one_axis_at_298_K_Å": {"Sc": 0.075, "V": 0.064, "P": 0.062, "O": 0.08}, "rms_displacement_along_one_axis_at_0_K_Å": {"Sc": 0.043, "V": 0.038, "P": 0.039, "O": 0.055}, "rms_displacement_by_axis_at_298_K_Å": {"Sc": {"a": 0.071, "b": 0.086, "c": 0.065}, "V": {"a": 0.065, "b": 0.069, "c": 0.059}, "P": {"a": 0.06, "b": 0.06, "c": 0.067}, "O": {"a": 0.08, "b": 0.081, "c": 0.08}}}, "structure": {"cell": {"a": 7.895, "b": 5.27, "c": 6.491, "beta": 90.73}, "sites": [["Sc", "2a", 0, 0, 0], ["V", "2c", 0, 0, 0.5], ["P", "4i", 0.3519, 0, 0.7425], ["O", "4i", 0.2413, 0, 0.5491], ["O", "4i", 0.2523, 0, 0.9401], ["O", "8j", 0.0338, 0.2577, 0.2588]], "relaxed_in": "r²SCAN+U (U = 1 eV on V)", "starting_structure": "a calculated one from the Alexandria database"}, "ground_state": {"method": "r²SCAN+U", "program": "dft", "energy_above_hull_meV_per_atom": 31, "magnetic_order": "antiferromagnetic"}, "notes_on_the_results": {"notes": ["The zone's boundary is listed only where a wave doubles the cell. The softest mode there has 50% of its kinetic energy on Sc, 39% on O and 11% on P, and moves the atoms mostly along b. Sc moves furthest.", "The forces are those of its calculated antiferromagnetic order at 0 K."]}, "run_times": {"this_property": ["r²SCAN+U single point, 178 runs (spin-polarised): from 26 s (24 atoms, 96 k-points) to 2.6 min (48 atoms, 48 k-points) on 16 vCPUs, summing to 3.8 h.", "PBEsol+U single point, 3 runs (24 atoms, spin-polarised): from 10 s (45 k-points) to 26 s (160 k-points) on 16 vCPUs (AMD EPYC), summing to 46 s.", "PBEsol+U single point, 2 runs (24 atoms, 24 k-points, spin-polarised, light settings): 12 to 15 s each on 4 vCPUs (AMD EPYC).", "PBEsol+U search for the lowest filling of the orbitals, 2 runs (24 atoms, 12 k-points, spin-polarised, light settings): 7 to 50 s each on 4 vCPUs (AMD EPYC).", "PBEsol+U relaxation (24 atoms, 45 k-points, spin-polarised, 6 steps): 22 s on 16 vCPUs (AMD EPYC).", "PBEsol+U single point with band energies, 2 runs (24 atoms, 160 k-points, spin-polarised): 21 s (bands at 68 k-points) and 36 s (bands at 170 k-points) on 16 vCPUs (AMD EPYC).", "PBEsol+U DFPT permittivity and Born charges with their ground state (24 atoms, 72 k-points, further k-points of its own for the field's response, spin-polarised): 1.9 min on 16 vCPUs (AMD EPYC).", "phonopy, phonon spectrum and thermal properties from given force constants (12 atoms): 6 s on 4 vCPUs (AMD EPYC).", "phonopy, phonon density of states from given force constants (12 atoms): 4 s on 4 vCPUs (AMD EPYC).", "phonopy, phonon dispersion from given force constants (12 atoms): 2 s on 4 vCPUs (AMD EPYC).", "Together these used 62 vCPU-hours."]}}